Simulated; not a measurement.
{"formula": "Mg4ZnO5", "space_group": "C2/m", "property": "point defect", "of": {"defect": "interstitial Mg"}, "method": {"name": "HSE06 supercell at one k-point, with the atoms held where r²SCAN left them after a search in PBEsol, and corrected for its size", "program": "VASP 6.6.1, with our DFT code for the band gap and the permittivities, and pydefect 0.10.1 for the correction", "known_error": "This sort of defect wasn't checked systematically, but donors' levels deeper than 0.1 eV were 0.3 eV from measured ones on average, and anion vacancies' 0.5 eV."}, "notes": ["Only its likeliest places were calculated, so a lower one may have been missed. Only the nearest neighbours are listed, so longer bonds may be left out.", "The remaining notes are on the crystal's structure and ground state.", "The gap in r²SCAN is typically 20 to 30% too narrow, by our tests."], "caution": "Some of these results are doubtful; see the notes after them.", "values": {"host_band_gap_eV": 5.4, "stable_charges": [2, 1, 0], "further_charges_may_be_stable": true, "transition_levels": [{"charges": "+2/+1", "above_valence_band_eV": 3.78, "below_conduction_band_eV": 1.61}, {"charges": "+1/0", "above_valence_band_eV": 4.35, "below_conduction_band_eV": 1.05}]}, "structure": {"cell": {"a": 9.89, "b": 2.984, "c": 7.304, "beta": 119.53}, "sites": [["Mg", "4i", 0.2017, 0, 0.7996], ["Mg", "4i", 0.4016, 0, 0.602], ["Zn", "2a", 0, 0, 0], ["O", "2c", 0, 0, 0.5], ["O", "4i", 0.2013, 0, 0.303], ["O", "4i", 0.3974, 0, 0.1022]], "relaxed_in": "r²SCAN", "starting_structure": "a calculated one from the Alexandria database"}, "ground_state": {"method": "r²SCAN", "program": "our DFT code", "energy_above_hull_meV_per_atom": 18, "magnetic_order": "none"}, "notes_on_the_results": {"notes": ["Charges from +2 to 0 were calculated, in a supercell of 100 atoms whose images lie 9.9 Å apart. There, at one mean-value k-point, away from Γ, VASP relaxed a range of defect structures with PBEsol, and then, with r²SCAN, the best at each charge that the defect held. A relaxation stops, often at its first step in the second functional, once it is predicted to gain under 4 meV more in the first or 8 meV in the second, and that gain is counted. One that runs out of steps may have up to 50 meV left. The size correction (after Kumagai and Oba) uses a static permittivity of 11.5 to 12.3 by axis.", "VASP then ran HSE06 on four of the defect's structures and on the perfect cell, with the atoms held. Those are the states that were stable in r²SCAN or might become so, and the hybrid hasn't tested any other charge. The valence-band top is the perfect cell's highest level, moved by r²SCAN's step from its k-point to the true top, and the gap of 5.4 eV is HSE06's by our DFT code.", "As the Fermi level rises through the gap, the defect's charge goes from +2 to +1, then 0. (+2/+1) lies 3.78 eV above the valence-band top and 1.61 eV below the conduction-band bottom. (+1/0) lies 4.35 eV above the valence-band top and 1.05 eV below the conduction-band bottom. No negative state was found to be stable in the gap.", "Counting from the valence-band top, the study from r²SCAN's energies, in the same gap, has (+2/+1) at 3.81 eV; (+1/0) at 4.39 eV.", "At a charge of +2, it has 6 O at 2.10 Å, and one Zn atom has moved 3.2 Å away from it. At a charge of +1, with one unpaired electron and 50% of the atoms' spin on two Zn, it has 6 O at 2.10 to 2.14 Å, and one Zn atom has moved 3.2 Å away from it. At a charge of 0, it has 6 O at 2.10 to 2.17 Å, and one Zn atom has moved 3.2 Å away from it.", "No run was made at a negative charge, since the search stops where PBEsol shows no level of the defect's own for more electrons, so such a state isn't ruled out. Its structures include those of a second search, for the crystal's doping limits, which chooses its own starting structures and charges. The best structure at a charge of +2 came from the search for a trapped electron, one of whose distortions stays when the electron is taken out. That search wasn't made again from the new structure, so a lower state at a charge of +1 isn't ruled out. Each of those new best structures, as PBEsol had it, was also relaxed at the charges beside its own, which gave a new or lower structure at a charge of +1. Such a structure was kept in place of the first search's only if r²SCAN put it over 0.05 eV lower, both with and without the size correction and the band edges' moves. At charges of +2 and 0, seven of the structures began with this Mg exchanged with a nearby Zn, or in a further void, between cations. Low-lying results were relaxed at neighbouring charges too. The promising ones were relaxed with r²SCAN too, and were to count only where they lay over 0.05 eV below the best other structure. In VASP's runs with r²SCAN, those led to a lower structure than the rest of the search did, by 0.39 eV at +2, 1.33 eV at +1 and 2.07 eV at 0. At +2 the hybrid was run both on the best of those structures and on the best other one, and took the lower by its own energies. At +2, +1 and 0 this Mg has taken the place of one Zn, and lies 0.01 to 0.05 Å from that site. So the defect is there really Mg on Zn's site, with an interstitial Zn 3.12 to 3.22 Å away. At +2 that Zn has 3 O at 1.85 Å and 1 Zn at 2.22 Å. No barrier between the forms was calculated, so a higher one may persist, with other levels. Once this Mg has the site of one Zn, and that atom lies about 3.3 Å away or more, the two are taken as separate defects, and aren't counted here. Those may together cost less.", "HSE06 often makes so wide a gap too narrow, by a few tenths of an eV or, in the widest, by over 2 eV, so levels may lie further from one edge or both than is given, and one just inside the true gap may be missed."]}, "run_times": {"this_property": ["Our DFT code, r²SCAN single point (10 atoms, 108 k-points): 5 s on 4 vCPUs (Intel Xeon 6975P-C).", "Our DFT code, HSE06 single point with band energies (10 atoms, 81 k-points, bands at 4 k-points): 25 s on 16 vCPUs (AMD EPYC).", "Our DFT code, r²SCAN single point with band energies (10 atoms, 225 k-points, bands at 4 k-points): 6 s on 4 vCPUs (AMD EPYC 9R45).", "Our DFT code, r²SCAN DFPT Γ-point phonons, permittivity and Born charges with their ground state (10 atoms, 108 k-points, further k-points of its own for the field's response): 68 s on 4 vCPUs (Intel Xeon Platinum 8488C).", "pydefect, finite-size charge corrections, 38 runs: 2 to 7 s each on 4 vCPUs, summing to 2.4 min.", "A calculation may also rest on runs that weren't added for it.", "Its runs, timed or not, include those on the perfect crystal, and the semilocal search for the defect's structures."]}}